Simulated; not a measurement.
{"formula": "AgF2", "space_group": "Pbcn", "property": "relaxed structure and formation energy", "method": {"name": "r²SCAN+rVV10", "program": "dft", "known_error": "On layered crystals in our tests, it missed measured formation enthalpies by 0.08 eV per atom and volumes by 1.9% on average; but in 131 F-rich crystals, r²SCAN+rVV10, mostly without a U, made every volume smaller than the measured one, by 6% on average. Its competing phases and elements may have used any of our builds. Put on one zero, their energies agreed within 0.13 meV per atom in nine of ten, but about one magnetic run in fifty ended in another state."}, "notes": ["The hull is built from a list of measured and predicted phases of these elements, in the same method. Most of those were relaxed by a learned potential and then loosely by DFT, which in a few left the potential's cell as it was.", "In our tests the cohesive energies of 22 transition metals missed by 0.4 eV per atom on average, and a compound carries its elements' errors in proportion.", "A label such as F1 counts that element's sites, in the structure's order.", "The formation energy is relative to fcc Ag and F₂ molecules.", "Without a U, the gap in r²SCAN+rVV10 of a compound with moments on an open d shell can be several times too narrow.", "r²SCAN+rVV10 can choose the wrong magnetic order, or give one to a crystal that really has none."], "caution": "Some of these results are doubtful; see the notes after them.", "structure": {"cell": {"a": 5.451, "b": 9.987, "c": 5.693}, "sites": [["Ag", "8d", 0.1975, 0.1299, 0.0451], ["F", "4c", 0, 0.2737, 0.25], ["F", "4c", 0, 0.7997, 0.25], ["F", "8d", 0.2145, 0.4533, 0.8704]], "relaxed_in": "r²SCAN+rVV10", "before_relaxation": {"source": "a calculated one from the Materials Cloud three-dimensional crystals database, as copied in the data set Massive Atomic Diversity", "space_group": "Pbcn", "cell": {"a": 5.638, "b": 10.487, "c": 5.719}, "sites": [["Ag", "8d", 0.1736, 0.1321, 0.0211], ["F", "4c", 0, 0.2626, 0.25], ["F", "4c", 0, 0.7664, 0.25], ["F", "8d", 0.2482, 0.4829, 0.8012]]}}, "values": {"formation_energy_eV_per_atom": -1.296, "energy_above_hull_meV_per_atom": 47, "cohesive_energy_eV_per_atom": 2.94, "band_gap_eV": 0.84, "gap_is_direct": true, "least_direct_gap_eV": 0.84, "density_g_per_cm3": 6.25, "volume_Å3_per_atom": 12.91, "magnetic_order": "antiferromagnetic", "kind_of_order_is_decided_in_this_method": true, "net_moment_μB_per_formula_unit": 0.0, "dimensions_of_bonding": 3, "is_polar": false, "nearest_neighbours_Å": {"Ag–F": 2.08}, "neighbours": {"Ag": "7 F (4 at 2.08 to 2.14 and 3 at 2.54 to 2.80 Å) [1 more F at 2.98 Å]", "F1": "4 Ag (2 at 2.14 and 2 at 2.54 Å, the nearest two 96° apart)", "F2": "4 Ag (2 at 2.12 and 2 at 2.64 Å, the nearest two 141° apart)", "F3": "3 Ag (1 at 2.08, 1 at 2.09 and 1 at 2.80 Å, the nearest two 135° apart)"}, "shortest_distances_of_other_pairs_Å": {"Ag–Ag": 3.17}, "lowest_mixture_of_other_formulas": [{"formula": "Ag3F5", "space_group": "C2/m", "share_of_atoms": 0.533, "formation_energy_eV_per_atom": -1.277, "structure_is_from": "Alexandria"}, {"formula": "Ag2F5", "space_group": "P-1", "share_of_atoms": 0.467, "formation_energy_eV_per_atom": -1.27, "structure_is_from": "the Materials Project"}], "energy_above_that_mixture_meV_per_atom": -22}, "measured": ["Measured on AgF2 (alpha-AgF2, Pbca): band gap 2.2 eV (ceramic, spectroscopic ellipsometry).", "Measured on AgF2 (Pbca): density 5.942 g/cm³ (293 K).", "Measured on AgF2 (Pbca): formation enthalpy -359.6 kJ/mol (298 K).", "Measured on AgF2 (Pbca): formation enthalpy -354 kJ/mol (298.15 K).", "Measured on AgF2 (Pbca): formation enthalpy -87.3 kcal/mol, or -1.26 eV/atom (298 K).", "Measured on AgF2 (Pbca): volume 13.80 Å³/atom (diffraction).", "Measured on AgF2 (Pbca): volume 13.59 Å³/atom (diffraction)."], "notes_on_the_results": {"notes": ["DFT reaches this structure both by itself and after a learned potential has taken the relaxation's first steps. No distortion of lower symmetry was looked for, except any that an order of spins or orbitals brings, so the crystal may be unstable against one.", "The crystal's relaxation moved far from the starting structure.", "Through its 7 F, Ag shares a face with 1 Ag, edges with 5 Ag, and corners with 5 Ag.", "The crystal lies 47 meV per atom above another structure of this formula, a measured one (COD 1509321) in space group Pbca. That structure has a formation energy of −1.343 eV per atom and 13.6 Å³ per atom, and is listed with 12 atoms in its primitive cell. On its own mesh of k-points, that structure's gap is 0.7 eV in r²SCAN+rVV10 (a full calculation may find another magnetic order, and a gap that differs by about 1 eV).", "The band gap is direct, at a point near k = (0.48, 0.5, 0.43). The conduction bands are as low at a point near k = (0.02, 0.04, 0.47), to within 0.01 eV. Here k is in the reciprocal axes of the conventional cell."]}, "run_times": {"relaxation_and_ground_state": ["The learned potential PET-MAD, first guess at the structure, which DFT may not use (24 atoms): 14 s on 4 vCPUs (AMD EPYC).", "r²SCAN+rVV10 single point, 64 runs: from 8 s (24 atoms, 90 k-points, light settings) to 73 s (48 atoms, 54 k-points, spin-polarised, light settings) on 16 vCPUs, summing to 25 min.", "r²SCAN+rVV10 single point, 2 runs (24 atoms, 36 k-points, spin-polarised): 42 to 54 s each on 4 vCPUs (Intel Xeon).", "r²SCAN+rVV10 relaxation, 16 runs (24 atoms): from 15 s (48 k-points, 5 steps) to 99 s (64 k-points, spin-polarised, 9 steps) on 16 vCPUs, summing to 11 min.", "r²SCAN+rVV10 single point (24 atoms, 36 k-points, spin-polarised): 15 s on 4 vCPUs (AMD EPYC 9R45).", "r²SCAN+rVV10 relaxation, 2 runs (24 atoms, spin-polarised): 24 s (294 k-points, 2 steps) and 92 s (144 k-points, 8 steps) on 16 vCPUs (AMD EPYC).", "r²SCAN+rVV10 single point, 20 runs (24 atoms, 90 k-points, spin-polarised, light settings): 43 s to 2.8 min each on 16 vCPUs (AMD EPYC), summing to 26 min.", "r²SCAN+rVV10 single point with band energies, 3 runs (24 atoms, 144 k-points, spin-polarised): from 26 s (bands at 24 k-points) to 51 s (bands at 150 k-points) on 16 vCPUs (AMD EPYC), summing to 1.8 min.", "Together these used 18 vCPU-hours."]}}